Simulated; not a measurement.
{"formula": "CsBiGeS4", "space_group": "P2_1/c", "property": "the band gap in LAK, TASK, mTASK or HLE17, semilocal stand-ins for a hybrid", "method": {"name": "a meta-GGA made for gaps, starting from the crystal as relaxed in r²SCAN+rVV10", "program": "VASP 6.6.1", "settings": {"functional": "mTASK"}, "run_in": "mTASK", "in_general": "Each meta-GGA is self-consistent on the ground state's structure and magnetic order, without spin–orbit coupling. Against measured gaps, our mean signed errors for s–p semiconductors and for insulators over 4.5 eV were: TASK +0.1 and −0.5 eV, mTASK +0.4 and +0.5, LAK −0.2 and −2.4, HLE17 −0.3 and −1.7, and r²SCAN −0.6 and −2.5. All were low for oxides with empty d shells, and TASK averaged −0.7 in oxides and fluorides. VASP gives the levels, and our own scripts find the band edges. Any check in GPAW calls Libxc through a wrapper of our own for LAK and HLE17, and makes some of its PAW files afresh.", "caveats": ["With Tl, Pb or Bi, mTASK's gaps lay 1.0 eV over the measured ones on average in our six tests, partly for want of spin–orbit coupling."]}, "notes": ["With Tl, Pb or Bi, mTASK's gaps lay 1.0 eV over the measured ones on average in our six tests, partly for want of spin–orbit coupling."], "structure": {"cell": {"a": 6.543, "b": 6.847, "c": 18.995, "beta": 111.41}, "sites": [["Cs", "4e", 0.2103, 0.2523, 0.4667], ["Bi", "4e", 0.3166, 0.7054, 0.2766], ["Ge", "4e", 0.1228, 0.2267, 0.6621], ["S", "4e", 0.1471, 0.1689, 0.7806], ["S", "4e", 0.2267, 0.7547, 0.4096], ["S", "4e", 0.3127, 0.5157, 0.1402], ["S", "4e", 0.3007, 0.008, 0.1496]], "relaxed_in": "r²SCAN+rVV10", "starting_structure": "a measured one from the Crystallography Open Database"}, "values": {"band_gap_in_mTASK_in_eV": 2.88, "excess_of_the_least_direct_gap_over_the_band_gap_in_mTASK_in_eV": 0.13}, "notes_on_the_results": {"notes": ["Band gap in mTASK, by VASP, on the structure that r²SCAN+rVV10 gave: 2.88 eV, indirect, from a point near k = (0.21, 0.17, 0.25) to the zone-boundary point k = (0.5, 0, −1). The least direct gap is 3.01 eV, at the zone-boundary point k = (0.5, 0, −1). Here k is in the reciprocal axes of the conventional cell.", "Band gap in r²SCAN+rVV10 itself, by our DFT code in the ground state: 2.11 eV, indirect, from a point near k = (0.21, 0.17, 0.25) to the zone-boundary point k = (0.5, 0, −1)."]}, "run_times": {"this_calculation": ["VASP, mTASK ground state and band-edge search (28 atoms, 12 k-points): 29 min on 16 vCPUs (Intel Xeon)."]}}